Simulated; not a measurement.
{"formula": "TlBa2Ca3Cu4O11", "space_group": "Pmm2", "property": "band gap", "method": {"name": "HSE06, without phonons or spin–orbit coupling", "program": "dft", "known_error": "In our tests HSE06 left no gap in two magnets that are measured to have one of about 1 eV or more."}, "notes": ["The calculation keeps the crystal's symmetry, so it could miss a gap that needs orbitals or charges to order, or atoms to pair.", "The remaining notes are on the crystal's structure and ground state.", "r²SCAN binds monovalent Cu in oxides too weakly against divalent Cu and the metal, by about 0.1 eV for each Cu atom in our test against measurement. So it makes Cu₂O unstable against CuO and Cu, though the real one is stable.", "Without a U, r²SCAN can turn an insulating oxide or halide with moments into a metal.", "r²SCAN can give a metal moments that are too large, or that the real one lacks, and can choose the wrong order."], "values": {"band_gap_eV": 0.0, "sizes_of_the_largest_moments_within_atomic_spheres_μB": {"Cu": 0.61}}, "structure": {"cell": {"a": 3.812, "b": 19.091, "c": 3.819}, "sites": [["Tl", "1a", 0, 0, -0.0214], ["Ba", "2h", 0.5, 0.1386, 0.4186], ["Ca", "1d", 0.5, 0.5, 0.4192], ["Ca", "2h", 0.5, 0.3294, 0.4191], ["Cu", "2g", 0, 0.2464, 0.9186], ["Cu", "2g", 0, 0.4168, 0.9192], ["O", "1c", 0.5, 0, 0.3302], ["O", "2g", 0, 0.1097, 0.9066], ["O", "2g", 0, 0.2544, 0.4186], ["O", "2g", 0, 0.4178, 0.4192], ["O", "2h", 0.5, 0.2545, 0.9195], ["O", "2h", 0.5, 0.4179, 0.9192]], "relaxed_in": "r²SCAN", "starting_structure": "a calculated one from the Materials Project"}, "ground_state": {"method": "r²SCAN", "program": "dft", "energy_above_hull_meV_per_atom": 16, "band_gap_eV": 0.0, "band_gap_with_spin_orbit_eV": 0.0, "magnetic_order": "antiferromagnetic"}, "run_times": {"this_property": ["HSE06 single point with band energies, 2 runs (42 atoms, 18 k-points, bands at 7 k-points, spin-polarised): 5.1 to 6.2 min each on 32 vCPUs (Intel Xeon).", "PBEsol+U single point, 2 runs (42 atoms, 9 k-points, spin-polarised): 39 to 41 s each on 4 vCPUs (Intel Xeon).", "PBEsol+U search for the lowest filling of the orbitals (42 atoms, 9 k-points, spin-polarised, light settings): 22 min on 4 vCPUs (Intel Xeon).", "Together these used 7.6 vCPU-hours."]}}